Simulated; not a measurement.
{"formula": "Sr3BN3", "space_group": "P4/mmm", "property": "point defect", "of": {"defect": "C on N's site", "site": ["N", "2g", 0, 0, 0.3392]}, "method": {"name": "HSE06 supercell at one k-point, with the atoms held where r²SCAN left them after a search in PBEsol, and corrected for its size", "program": "VASP 6.6.1, with our DFT code for the band gap and the permittivities, and pydefect 0.10.1 for the correction"}, "notes": ["Only the nearest neighbours are listed, so longer bonds may be left out.", "A shallow level's depth isn't the hybrid's own, since the model takes its mass and permittivity from the study in r²SCAN."], "caution": "Some of these results are doubtful; see the notes after them.", "structure": {"cell": {"a": 3.825, "c": 8.395}, "sites": [["Sr", "1a", 0, 0, 0], ["Sr", "2h", 0.5, 0.5, 0.2858], ["B", "1b", 0, 0, 0.5], ["N", "1c", 0.5, 0.5, 0], ["N", "2g", 0, 0, 0.3392]], "relaxed_in": "r²SCAN", "starting_structure": "a calculated one from the Open Quantum Materials Database"}, "values": {"host_band_gap_eV": 1.33, "stable_charges": [0, -1], "transition_levels": [{"charges": "0/-1", "above_valence_band_eV": 0.03, "below_conduction_band_eV": 1.3, "kind": "shallow acceptor"}]}, "ground_state": {"method": "r²SCAN", "program": "our DFT code", "energy_above_hull_meV_per_atom": 0, "magnetic_order": "none"}, "notes_on_the_results": {"notes": ["Charges from +1 to −1 were calculated, in a supercell of 56 atoms whose images lie 10.8 Å apart. There, at one mean-value k-point, away from Γ, VASP relaxed eight defect structures with PBEsol, and then, with r²SCAN, the best at each charge that the defect held. A relaxation stops, often at its first step in the second functional, once it is predicted to gain under 4 meV more in the first or 8 meV in the second, and that gain is counted. One that runs out of steps may have up to 50 meV left. The size correction (after Kumagai and Oba) uses a static permittivity of 17 to 21 by axis. Of two sites it is on the one that is lowest at a charge of −1, by 1.17 eV in PBEsol. Its other charges were started only there, and on another site its levels may differ.", "VASP then ran HSE06 on two of the defect's structures and on the perfect cell, with the atoms held. Those are the states that were stable in r²SCAN or might become so, and the hybrid hasn't tested any other charge. The valence-band top is the perfect cell's highest level, moved by r²SCAN's step from its k-point to the true top, and the gap of 1.3 eV is HSE06's by our DFT code.", "As the Fermi level rises through the gap, the defect's charge goes from 0 to −1. (0/−1) is shallow: no deeper state of its hole was found, and a hydrogen-like model with a calculated band mass of 0.82 free-electron masses binds it by roughly 0.03 eV. No positive state was found to be stable in the gap.", "Counting from the valence-band top, the study from r²SCAN's energies, in the same gap, has (0/−1) shallow, about 0.03 eV from the valence-band top by a hydrogen-like model.", "At a charge of −1, it has 1 B at 1.43 Å, where N had 1 B at 1.35 Å.", "In HSE06 some of the charge is in a band at a charge of 0, so that state is left out.", "These further numbers aren't settled. A state at a charge of 0 isn't counted, since some of the charge is in a band. If it is counted, then by HSE06's own states, at 0 and −1, (0/−1) lies 0.10 eV above the valence-band top. The energy of so spread a hole depends on the cell. At its one k-point, the perfect crystal's highest filled level lies 0.17 eV below the valence-band top, and the hole gains up to 0.13 eV by exchange with itself.", "The remaining notes are on the crystal's structure and ground state.", "At its size, the gap in r²SCAN is typically 20 to 40% too narrow, by our tests, and can be under half the real one."], "on_the_method": {"known_error": "Only two deep acceptors' levels were checked, which were 0.06 and 0.13 eV deeper than measured."}}, "run_times": {"this_property": ["Our DFT code, r²SCAN single point (7 atoms, 72 k-points): 6 s on 4 vCPUs (Intel Xeon).", "Our DFT code, HSE06 single point (7 atoms, 128 k-points): 18 s on 16 vCPUs (Intel Xeon).", "Our DFT code, r²SCAN single point with band energies (7 atoms, 144 k-points, bands at 4 k-points): 8 s on 4 vCPUs (Intel Xeon).", "Our DFT code, r²SCAN DFPT Γ-point phonons, permittivity and Born charges with their ground state (7 atoms, 192 k-points, 605-point k-mesh for the density and further k-points of its own for the field's response): 23 s on 16 vCPUs (AMD EPYC).", "pydefect, finite-size charge corrections, 9 runs: 2 to 3 s each on 4 vCPUs, summing to 22 s.", "Its runs, timed or not, include those on the perfect crystal, and the semilocal search for the defect's structures."]}}